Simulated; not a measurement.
{"material": "Hf0.5Zr0.5O2 with Tb on 18.8% of the cation sites and compensating vacancies on 4.69% of the O sites, stress-free", "series": ["Hf0.5Zr0.5O2 with 6 X on cation sites and 3 anion vacancies, in a cell of 32 formula units, stress-free: the element X changes", "Hf0.5Zr0.5O2 with 2n Tb on cation sites and n anion vacancies, in a cell of 32 formula units, stress-free: the number n changes", "Fluorite oxides with 6 Tb on cation sites and 3 anion vacancies, in a cell of 32 formula units, stress-free: the host changes"], "method": "Plane-wave PAW DFT in our DFT code, with static nuclei, in a neutral periodic cell of 32 formula units, Hf13Zr13Tb6O61. Structures were searched with the learned potential PET-MAD, which also proposed the steps, and relaxed on r²SCAN+rVV10's forces at the k-point (¼, ¼, ¼). Values in r²SCAN, PBEsol and LDA are each relaxed again in that functional, on its own lattice, and HSE06's are single points on the r²SCAN+rVV10 structures. Energies, gaps and charges are taken on four k-points that include Γ, after a search for lower electronic states, which also tries spin in the main method, and in the others if the gap is narrow. A gap is between the last filled and the first empty level there, a defect's included. The smooth cutoff is centred at 570 eV, or 510 eV in HSE06. The cell's edges are free and its angles held. The polar phase's long axis is a, its polar and spacer layers alternate along b, and its polar axis is c. Space groups are those of the pure oxides. The starting state was tested for a plateau by relaxing its atoms further, towards 0.001 eV/Å, and then its cell if they moved, and any fall of over 0.5 meV per formula unit was kept. The reversed states and any minimum on a route weren't tested so. The cations are in one fixed quasi-random arrangement. The 4f shell of Tb is held in the core. Coordinations are Hoppe's effective ones, with their weighted bond lengths. The dopants' and vacancies' sites aren't searched again in the reversed state, so it can differ in energy. Uniform reversal is a climbing elastic band on which the rows of anions along c are held in step, as is the ions' net shift along a and b. The atoms are otherwise free. A barrier is its top over the starting state. That top wasn't tested for a second unstable direction, so a lower way may lie beside it. The polarisation is half the charge that a reversal moves along c, by Berry phases. Those phases, and the images' and the reversed state's energies, are at (¼, ¼, ¼). The steepest slope is the field along c at which the band's own path would run downhill throughout. Nothing is relaxed in a field, so it only estimates the intrinsic coercive field. Real films switch by nuclei and moving walls, at lower fields. The free path holds no atoms, and its barrier depends on the cell's size. It was searched with PET-MAD, on which its way between the saddles rests. The other methods have only the saddle that is highest in the main one.", "known_errors": ["The checks against measurements give mean differences, for r²SCAN+rVV10 unless another method is named. Our marks were set beforehand. A value's is in brackets, and changes between compositions or stresses have to be within 50% of their size, with 80% going the right way.", "The polarisation by the tetragonal route, against spontaneous ones inferred from Y-doped HfO2 films: 12% off on 3 values (mark 20%). This met our marks.", "That polarisation, against √3 times the remanent one of (111) HfO2 films with Ce, Y or Zr: 2.1 times as large on 5 values (mark 20%); the changes are 46% off; 2 of 2 go the right way. This missed our marks. A remanent value counts only the part of a film that is polar and switches.", "The steepest slope of a uniform reversal's energy against its polarisation, on the route where it's least, against the coercive fields along c of (111) HfO2 films with Ce, Y or Zr: 7.7 times as large on 5 values (mark 50%). This missed our marks. Films switch by nuclei and moving walls.", "Barriers have no measured values. Other dopants weren't checked, nor the effects of vacancies or strain.", "VASP's r²SCAN+rVV10 differs by 4% on 22 barriers (of 74 meV per formula unit on average).", "In undoped crystals, on 24 barriers (of 106 meV per formula unit on average), the differences from the RPA are 5% for r²SCAN+rVV10, 7% for r²SCAN, 5% for PBEsol, 9% for LDA and 12% for HSE06.", "The free path is searched twice, the second time harder, and the lower sound one is kept. ", "Our DFT code warns that the Berry phases' mesh is coarse, but 2×2×4 k-points changed 15 polarisations by 0.3% at most.", "Another quasi-random arrangement of the dopants changed 48 uniform barriers by 11% on average, and 37 meV per formula unit at most."], "doubts": ["Some of these results are doubtful; see the notes after them."], "starting_state": {"r²SCAN+rVV10": {"a_b_c_A": [5.246, 5.136, 5.144], "volume_per_cation_site_A3": 34.65, "by_element": {"Tb": {"coordination": 6.7, "bond_A": 2.304, "bader_charge_e": 2.2}, "Hf": {"coordination": 6.5, "bond_A": 2.124, "bader_charge_e": 2.72}, "Zr": {"coordination": 6.3, "bond_A": 2.136, "bader_charge_e": 2.67}, "O": {"coordination": 3.3, "bond_A": 2.151, "bader_charge_e": -1.37}}, "mean_anion_shifts_from_fluorite_A": {"tetragonal_along_a": 0.284, "polar_along_c": 0.184, "antipolar_along_c": 0.173}}, "gap_eV": {"r²SCAN+rVV10": 4.22, "HSE06": 5.3}}, "uniform_reversal": {"by the tetragonal structure": {"motion": "The threefold oxygens go back through their fluorite sites, and the same layers end polar.", "no_band_to_a_reversed_state": "In r²SCAN+rVV10 the reversed state distorted past our own limits for counting it as that phase, or changed its variant. It ended 0.31 Å rms from the pure polar phase, with 3 atoms over 0.7 Å from its sites, and 34% of the way to the tetragonal phase.", "r²SCAN+rVV10": {"tetragonal_minimum": "a distorted one, in which only 49% of the Hf and Zr that could have eight bonds keep them", "anions'_mean_travel_against_the_cations_A": 0.177, "effective_charge_of_an_anion_over_that_travel_e": -1.99, "images": {"charge_switched_uC_per_cm2": [0.0, 8.8, 14.5, 20.9, 26.7, 30.9], "energy_meV_per_formula_unit": [0.0, 2.8, 5.2, 3.2, -3.7, -13.6, -18.4], "largest_force_left_eV_per_A": 0.04}}, "top": {"r²SCAN+rVV10": {"a_b_c_A": [5.226, 5.137, 5.148], "volume_per_cation_site_A3": 34.55, "by_element": {"Tb": {"coordination": 6.9, "bond_A": 2.313, "bader_charge_e": 2.2}, "Hf": {"coordination": 6.4, "bond_A": 2.125, "bader_charge_e": 2.72}, "Zr": {"coordination": 6.3, "bond_A": 2.137, "bader_charge_e": 2.68}, "O": {"coordination": 3.3, "bond_A": 2.153, "bader_charge_e": -1.37}}, "mean_anion_shifts_from_fluorite_A": {"tetragonal_along_a": 0.245, "polar_along_c": 0.127, "antipolar_along_c": 0.109}}, "gap_eV": {"r²SCAN+rVV10": 4.18, "HSE06": 5.25}}}, "with the layers changing roles": {"motion": "The spacer layers turn polar as the polar ones turn into spacers. Halfway is the Pbcn structure, or the tetragonal one where the antipolar shift vanishes.", "no_band_to_a_reversed_state": "In r²SCAN+rVV10 the reversed state relaxed to a structure nearer to the tetragonal phase. It ended 0.34 Å rms from the pure tetragonal phase, with 2 atoms over 0.7 Å from its sites, and 21% of the way to the antipolar phase."}, "across the cation planes": {"motion": "The threefold oxygens go on through a plane of cations, by the Pbcm structure. That moves charge the opposite way to the other two routes.", "barrier_meV_per_formula_unit": {"r²SCAN+rVV10": 126.8, "r²SCAN": 132.4, "PBEsol": 125.0, "HSE06": 139.1}, "polarisation_uC_per_cm2": {"r²SCAN+rVV10": 71.7, "r²SCAN": 71.9, "PBEsol": 71.3}, "reversed_state's_energy_meV_per_formula_unit": {"r²SCAN+rVV10": 38.9, "r²SCAN": 39.2, "PBEsol": 36.7}, "no_field": "In r²SCAN+rVV10, r²SCAN and PBEsol the band takes another way, or is too irregular for one.", "r²SCAN+rVV10": {"anions'_mean_travel_against_the_cations_A": 0.816, "effective_charge_of_an_anion_over_that_travel_e": -1.99, "images": {"charge_switched_uC_per_cm2": [0.0, -0.6, -0.7, -2.1, -2.0, 6.5, 14.5, 25.0, 39.3, 39.5, 59.7, 59.7, 68.3, 76.5, 86.3, 90.8, 98.3, 106.5, 115.3, 120.3, 127.4, 132.7, 137.2, 141.7, 147.5, 145.4, 143.4], "energy_meV_per_formula_unit": [0.0, 5.1, 17.1, 15.8, 11.6, 44.1, 79.7, 102.3, 110.3, 110.1, 114.2, 114.3, 121.6, 125.3, 126.6, 126.7, 125.0, 117.7, 113.2, 120.0, 100.6, 81.0, 67.5, 51.5, 44.2, 44.3, 38.9], "largest_force_left_eV_per_A": 0.08}}, "top": {"r²SCAN+rVV10": {"a_b_c_A": [5.255, 5.116, 5.116], "volume_per_cation_site_A3": 34.39, "by_element": {"Tb": {"coordination": 7.0, "bond_A": 2.339, "bader_charge_e": 2.19}, "Hf": {"coordination": 6.1, "bond_A": 2.109, "bader_charge_e": 2.71}, "Zr": {"coordination": 6.2, "bond_A": 2.128, "bader_charge_e": 2.67}, "O": {"coordination": 3.2, "bond_A": 2.138, "bader_charge_e": -1.36}}, "mean_anion_shifts_from_fluorite_A": {"tetragonal_along_a": 0.275, "polar_along_c": 0.698, "antipolar_along_c": 0.698}}, "gap_eV": {"r²SCAN+rVV10": 3.88, "HSE06": 4.96}}}}, "lowest_free_path_found": {"search": "PET-MAD relaxed 2 paths, towards 1 reversed state. The one that was kept, by its r²SCAN+rVV10 top, began as the route across the cation planes, taken by single rows of oxygen. It has 9 high summits in PET-MAD, of which r²SCAN+rVV10 refined 3.", "barrier_meV_per_formula_unit": {"r²SCAN+rVV10": 64.4, "HSE06": 63.7}, "r²SCAN+rVV10": {"barrier_eV_per_cell": 2.06, "barrier_over_the_lowest_uniform_one": 0.51, "rows_of_oxygen_at_the_top": {"under a fifth of the way": 0, "on their way": 0, "over four fifths of the way": 8}}, "top": {"r²SCAN+rVV10": {"a_b_c_A": [5.253, 5.138, 5.134], "volume_per_cation_site_A3": 34.64, "by_element": {"Tb": {"coordination": 6.6, "bond_A": 2.288, "bader_charge_e": 2.19}, "Hf": {"coordination": 6.4, "bond_A": 2.131, "bader_charge_e": 2.72}, "Zr": {"coordination": 6.3, "bond_A": 2.135, "bader_charge_e": 2.68}, "O": {"coordination": 3.3, "bond_A": 2.155, "bader_charge_e": -1.37}}, "mean_anion_shifts_from_fluorite_A": {"tetragonal_along_a": 0.18, "polar_along_c": 1.031, "antipolar_along_c": 1.04}}, "gap_eV": {"r²SCAN+rVV10": 3.53, "HSE06": 4.6}}}, "changes": {"from": "Hf0.5Zr0.5O2, stress-free", "the barrier to uniform reversal across the cation planes, in meV per formula unit": {"r²SCAN+rVV10": -21.4, "r²SCAN": -29.4, "PBEsol": -27.4, "HSE06": -42.4, "methods_agree_on_the_sign": "yes among these, but the polar phase isn't kept in LDA"}, "the barrier on the lowest free path found, in meV per formula unit": {"methods_agree_on_the_sign": "no among these, but the polar phase isn't kept in LDA, and there is no value in r²SCAN and PBEsol"}, "the polarisation that reverses across the cation planes, in μC/cm²": {"r²SCAN+rVV10": 4.4, "r²SCAN": 3.4, "PBEsol": 4.3, "methods_agree_on_the_sign": "yes among these, but the polar phase isn't kept in LDA"}}, "r²SCAN+rVV10_structure_at_the_top_across_the_cation_planes": {"cell_A": [[10.51, 0.0, 0.0], [0.0, 10.232, 0.0], [0.0, 0.0, 10.233]], "fractional_positions": {"Tb": "0.0100 0.0027 0.9717; 0.2648 0.5095 0.2130; 0.4930 0.2553 0.2138; 0.5055 0.5157 0.4515; 0.4945 0.7423 0.7204; 0.7294 0.5144 0.2303", "Hf": "0.0105 0.0100 0.4741; 0.9877 0.2451 0.7378; 0.0107 0.5237 0.4653; 0.9871 0.7413 0.1984; 0.2511 0.2263 0.4758; 0.2636 0.7413 0.4754; 0.4950 0.2227 0.7220; 0.5104 0.5220 0.9928; 0.4911 0.7475 0.2173; 0.7361 0.0045 0.7144; 0.7523 0.2357 0.9676; 0.7776 0.2386 0.4695; 0.7678 0.7362 0.9595", "Zr": "0.0034 0.2381 0.2193; 0.0123 0.5187 0.9675; 0.9860 0.7430 0.7129; 0.2443 0.0144 0.2037; 0.2302 0.0005 0.7129; 0.2649 0.2310 0.9482; 0.2386 0.5077 0.7218; 0.2662 0.7475 0.9542; 0.5200 0.0045 0.9560; 0.5172 0.0113 0.4625; 0.7364 0.0165 0.2209; 0.7476 0.5058 0.7179; 0.7656 0.7402 0.4750", "O": "0.1329 0.1592 0.0880; 0.1280 0.1472 0.3437; 0.1074 0.1447 0.5967; 0.1287 0.1343 0.8351; 0.0642 0.4031 0.1343; 0.1060 0.3834 0.8408; 0.1294 0.6470 0.0870; 0.1233 0.6354 0.3476; 0.1198 0.6463 0.5957; 0.1250 0.6371 0.8407; 0.0597 0.9236 0.2165; 0.1870 0.9246 0.4991; 0.0494 0.9218 0.7369; 0.2058 0.9260 0.9853; 0.3769 0.1112 0.0841; 0.3697 0.1062 0.3469; 0.3706 0.1207 0.5933; 0.3759 0.0999 0.8428; 0.3454 0.3661 0.3859; 0.3337 0.3320 0.7648; 0.3591 0.3739 0.0491; 0.3769 0.6361 0.0852; 0.3729 0.6455 0.3434; 0.3581 0.5992 0.5911; 0.3759 0.5835 0.8476; 0.3171 0.8457 0.2297; 0.4311 0.8424 0.5086; 0.2909 0.8210 0.7485; 0.4524 0.8271 0.9619; 0.6250 0.1235 0.0917; 0.6392 0.1486 0.3462; 0.6252 0.1552 0.5885; 0.6254 0.1520 0.8474; 0.5098 0.4761 0.2237; 0.6778 0.3962 0.4225; 0.5909 0.3892 0.7420; 0.6488 0.3809 0.0499; 0.6238 0.6640 0.0847; 0.6280 0.6746 0.3429; 0.6402 0.6275 0.5914; 0.6351 0.6166 0.8509; 0.5615 0.9268 0.2581; 0.6898 0.9204 0.5033; 0.5504 0.9512 0.7352; 0.7038 0.9224 0.9544; 0.8693 0.1485 0.1012; 0.8799 0.1024 0.3450; 0.8735 0.0968 0.5934; 0.8672 0.1171 0.8365; 0.9265 0.3576 0.3657; 0.1409 0.3932 0.5543; 0.8533 0.3471 0.6306; 0.8703 0.3673 0.8901; 0.8698 0.5946 0.0877; 0.8821 0.6279 0.3432; 0.8793 0.6003 0.5891; 0.8807 0.6087 0.8348; 0.8132 0.8399 0.2132; 0.9404 0.8333 0.5050; 0.7969 0.8195 0.7334; 0.9490 0.8020 0.9878"}}, "notes_on_the_results": {"doubts": ["The cell that is listed as the polar phase is strongly distorted, and lies 33% of the way to the antipolar phase. The other energies count from it.", "Of two searches for the stress-free polar phase, before any neutral vacancy was added, the less distorted cell was kept, which lay 33% of the way to another phase or variant. The other, at 38%, was 23 meV per formula unit lower in r²SCAN+rVV10.", "In LDA, the polar phase distorted past our own limits for counting it as that phase, or changed its variant. It ended 0.32 Å rms from the pure polar phase, with 5 atoms over 0.7 Å from its sites, and 34% of the way to the antipolar phase.", "In r²SCAN and PBEsol no saddle was found near the free path's top, so it has no value there."]}, "run_times": ["tighter r²SCAN+rVV10 relaxations of the phases in our DFT code, 12 runs (93 atoms): 55 to 99 s each on 8 vCPUs (AMD EPYC 9755).", "one route's r²SCAN+rVV10 relaxations and elastic bands in our DFT code, with starts and steps from PET-MAD, 3 runs (93 atoms): 376 to 6,338 s each on 8 vCPUs (AMD EPYC 9755).", "a search for paths with PET-MAD, and its r²SCAN+rVV10 saddles in our DFT code, 2 runs (93 atoms): 1,107 to 1,137 s each on 16 vCPUs (AMD EPYC 9755, Intel Xeon 6975P-C).", "r²SCAN+rVV10 single points in our DFT code, with a search for lower electronic states and Bader charges (93 atoms): 2,194 s on 8 vCPUs (AMD EPYC 9755).", "the phases, bands and saddle relaxed again in r²SCAN, in our DFT code, with steps from PET-MAD (93 atoms): 2,446 s on 8 vCPUs (AMD EPYC 9755).", "tighter r²SCAN relaxations of the phases in our DFT code (93 atoms): 352 s on 8 vCPUs (AMD EPYC 9755).", "r²SCAN single points in our DFT code, with a search for lower electronic states (93 atoms): 480 s on 8 vCPUs (AMD EPYC 9755).", "the phases, bands and saddle relaxed again in PBEsol, in our DFT code, with steps from PET-MAD (93 atoms): 2,921 s on 8 vCPUs (AMD EPYC 9755).", "tighter PBEsol relaxations of the phases in our DFT code (93 atoms): 230 s on 8 vCPUs (AMD EPYC 9755).", "PBEsol single points in our DFT code, with a search for lower electronic states (93 atoms): 289 s on 8 vCPUs (AMD EPYC 9755).", "the phases, bands and saddle relaxed again in LDA, in our DFT code, with steps from PET-MAD (93 atoms): 234 s on 8 vCPUs (AMD EPYC 9755).", "tighter LDA relaxations of the phases in our DFT code (93 atoms): 180 s on 8 vCPUs (AMD EPYC 9755).", "LDA single points in our DFT code, with a search for lower electronic states (93 atoms): 217 s on 8 vCPUs (AMD EPYC 9755).", "HSE06 single points in our DFT code, with a search for lower electronic states (93 atoms): 62 s on one H100.", "r²SCAN+rVV10 single points in our DFT code, with a search for lower electronic states and Berry phases (93 atoms): 2,135 s on 8 vCPUs (AMD EPYC 9755).", "r²SCAN single points in our DFT code, with a search for lower electronic states and Berry phases (93 atoms): 1,666 s on 8 vCPUs (AMD EPYC 9755).", "PBEsol single points in our DFT code, with a search for lower electronic states and Berry phases (93 atoms): 1,105 s on 8 vCPUs (AMD EPYC 9755).", "r²SCAN+rVV10 single points in our DFT code, with a search for lower electronic states, 2 runs (93 atoms): 322 to 338 s each on 8 vCPUs (AMD EPYC 9755)."]}